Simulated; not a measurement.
{"formula": "Ba2NiRh3Sn4", "space_group": "P-4m2", "property": "electric field gradients and quadrupole couplings", "method": {"name": "r²SCAN", "program": "our DFT code", "known_error": "In our tests on 74 crystals, 83 quadrupole couplings of various elements lay typically 10% from the measured ones, and within 25% four times in five, though small ones can be far off."}, "notes": ["The gradients are for atoms at rest. Vzz is the tensor's principal value of largest size. A coupling is the size of eQVzz/h, for the isotope's tabulated quadrupole moment Q (Stone, IAEA, INDC(NDS)-0833, 2021). A site's number counts its element's sites in the structure's order.", "Spin–orbit coupling is left out, which can move the gradients at and beside Sn. In our tests it moved some heavy elements' by next to nothing, and Bi's in Bi₂Se₃ by over half.", "The gradient at Ni is less sure than the known error says. In our repeats of gradients over 0.3 × 10²¹ V/m² that passed our other checks, our DFT code's and VASP's sizes differed by over a quarter at 17 of 48 sites of Ni and 12 of 44 of Ir, against 4% of all others."], "caution": "Some of these results are doubtful; see the notes after them.", "structure": {"cell": {"a": 4.671, "c": 10.636}, "sites": [["Ba", "2g", 0, 0.5, 0.2414], ["Ni", "1a", 0, 0, 0], ["Rh", "1b", 0.5, 0.5, 0], ["Rh", "2g", 0, 0.5, 0.6276], ["Sn", "1c", 0.5, 0.5, 0.5], ["Sn", "1d", 0, 0, 0.5], ["Sn", "2g", 0, 0.5, 0.886]], "relaxed_in": "r²SCAN", "starting_structure": "a calculated one from the Alexandria database"}, "values": {"sites": {"Ba": {"Vzz_1e21_V_per_m2": 1.86, "asymmetry": 0.1, "Vzz_axis": "along c (towards a neighbouring Sn)", "isotope": "137Ba", "quadrupole_coupling_size_MHz": 10.6, "highest_NQR_line_MHz": 5.33}, "Ni": {"Vzz_1e21_V_per_m2": 0.99, "asymmetry": 0.0, "isotope": "61Ni", "quadrupole_coupling_size_MHz": 3.87, "highest_NQR_line_MHz": 1.94}, "Rh1": {"Vzz_1e21_V_per_m2": 4.42, "asymmetry": 0.0}, "Rh2": {"Vzz_1e21_V_per_m2": -3.36, "asymmetry": 0.01}, "Sn1": {"Vzz_1e21_V_per_m2": -9.28, "asymmetry": 0.0}, "Sn2": {"Vzz_1e21_V_per_m2": -8.47, "asymmetry": 0.0}, "Sn3": {"Vzz_1e21_V_per_m2": 3.58, "asymmetry": 0.88}}}, "ground_state": {"method": "r²SCAN", "program": "our DFT code", "energy_above_hull_meV_per_atom": 59, "magnetic_order": "none"}, "notes_on_the_results": {"notes": ["At Ni, Rh1, Rh2, Sn1, Sn2 and Sn3, a coarser mesh of k-points may change the gradient by up to a quarter, or by 0.04 × 10²¹ V/m² where it is small.", "Where the asymmetry is near 1, Vzz's sign and axis say little."]}, "run_times": {"this_property": ["Our DFT code, r²SCAN single point with electric field gradients (10 atoms, 1,690 k-points): 39 s on 16 vCPUs (AMD EPYC).", "Our DFT code, r²SCAN single point with electric field gradients (10 atoms, 784 k-points): 68 s on 4 vCPUs (AMD EPYC).", "Together these used 15 vCPU-minutes."]}}